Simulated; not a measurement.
{"formula": "BiCuOSe", "space_group": "P4/nmm", "property": "relaxed structure and formation energy", "method": {"name": "r²SCAN", "program": "our DFT code", "known_error": "On compounds other than oxides and halides in our tests, it missed measured formation enthalpies by 0.06 eV per atom and volumes by 1.6% on average. Its competing phases and elements may have used one too. Put on one zero, their energies agreed within 0.13 meV per atom in nine of ten, but about one magnetic run in fifty ended in another state."}, "notes": ["A learned potential took the relaxation's first steps, and DFT finished it. No distortion of lower symmetry was looked for, except any that an order of spins or orbitals brings, so the crystal may be unstable against one.", "The values with spin–orbit coupling rest on a further run, with no atom moved. All the others leave it out. In our tests on four compounds of Pb, formation energies lay 0.12 eV per atom below measured enthalpies on average without the coupling, and 0.03 below with it.", "The hull is built from a list of measured and predicted phases of these elements, in the same method. Most of those were relaxed by a learned potential and then loosely by DFT, which in a few left the potential's cell as it was.", "In our tests the cohesive energies of 22 transition metals missed by 0.4 eV per atom on average, and a compound carries its elements' errors in proportion.", "Without spin–orbit coupling, which lowers free atoms of Tl, Pb, Bi and Po, the cohesive energy is too high.", "Our list of phases has no other structure of this formula, so none was compared.", "Its two gaps alone don't show whether spin–orbit coupling has inverted the bands.", "r²SCAN puts Cu's and Ag's filled d levels too high, so such a compound's gap is typically 0.6 to 1.1 eV too narrow, and can close.", "With spin–orbit coupling a gap in r²SCAN is usually too narrow, unless the bands are inverted, so it needn't be nearer the real one than the gap without."], "caution": "Some of these results are doubtful; see the notes after them.", "values": {"formation_energy_eV_per_atom": -0.723, "energy_above_hull_meV_per_atom": 0, "cohesive_energy_eV_per_atom": 3.61, "band_gap_eV": 0.56, "gap_is_direct": false, "least_direct_gap_eV": 0.63, "density_g_per_cm3": 8.81, "volume_Å3_per_atom": 17.32, "magnetic_order": "none", "formation_energy_with_spin_orbit_eV_per_atom": -0.616, "band_gap_with_spin_orbit_eV": 0.21, "least_direct_gap_with_spin_orbit_eV": 0.21, "dimensions_of_bonding": 3, "is_polar": false, "nearest_neighbours_Å": {"Bi–O": 2.33, "Cu–Se": 2.5}, "neighbours": {"Bi": "4 O at 2.33 Å and 4 Se at 3.25 Å", "Cu": "4 Se at 2.50 Å and 4 Cu at 2.77 Å [CuSe₄ tetrahedron, angles 103 to 113°]", "O": "4 Bi at 2.33 Å", "Se": "4 Cu at 2.50 Å and 4 Bi at 3.25 Å"}, "shortest_distances_of_other_pairs_Å": {"Bi–Bi": 3.74, "Bi–Cu": 3.81}, "lowest_mixture_of_other_formulas": [{"formula": "Bi2O2Se", "space_group": "I4/mmm", "share_of_atoms": 0.625, "formation_energy_eV_per_atom": -1.048, "structure_is_from": "the Materials Project"}, {"formula": "Cu3Se2", "space_group": "P-42_1m", "share_of_atoms": 0.312, "formation_energy_eV_per_atom": -0.191, "structure_is_from": "the Materials Project"}, {"formula": "Cu", "share_of_atoms": 0.062}], "energy_above_that_mixture_meV_per_atom": -8}, "measured": ["The measured band gap is 0.82 eV, at an unstated temperature, by infrared diffuse reflectance, on a powder, taken here to be of the form with space group P4/nmm (Richard et al., Journal of Solid State Chemistry, 2012).", "The measured optical gap is 0.8 eV, at room temperature, by diffuse reflectance, on a powder, taken here to be of the form with space group P4/nmm (Berardan et al., Materials, 2015).", "The measured isotropic Young's modulus is about 78.8 GPa, at 300 K, on a polycrystal (quoted by Zhang et al., Materials, 2017).", "The measured thermal conductivity of the lattice is 1.3 W/(m K), perpendicular to the pressing direction, at room temperature, by the laser flash method, on a polycrystal (Novitskii et al., arXiv:2104.10509, 2021).", "A measured gap includes the effects of vibrations and of spin–orbit coupling, which usually narrow it, and an optical one is lower again by the exciton's binding. Where the gap is indirect, a value that isn't said to be direct or indirect may be the lowest direct gap.", "Measured: band gap 0.8 eV (tetragonal ZrCuSiAs type, powder, 300 K, UV-Vis diffuse reflectance).", "Measured: band gap 0.82 eV (ZrSiCuAs type).", "Measured: band gap 0.8 eV (ZrSiCuAs type, indirect).", "Measured: density 8.9 g/cm³ (298 K, theoretical density from unit cell).", "Measured: density 8.9 g/cm³ (ZrCuSiAs type, 298 K, theoretical density from lattice parameters).", "Measured: density 8.9 g/cm³ (298 K, theoretical density from cell)."], "structure": {"origin_choice": 2, "cell": {"a": 3.916, "c": 9.035}, "sites": [["Bi", "2c", 0.25, 0.25, 0.3612], ["Cu", "2a", 0.75, 0.25, 0], ["O", "2b", 0.75, 0.25, 0.5], ["Se", "2c", 0.25, 0.25, 0.8276]], "relaxed_in": "r²SCAN", "before_relaxation": {"source": "a calculated one from the Materials Project", "space_group": "P4/nmm", "origin_choice": 2, "cell": {"a": 3.95, "c": 9.068}, "sites": [["Bi", "2c", 0.25, 0.25, 0.3602], ["Cu", "2a", 0.75, 0.25, 0], ["O", "2b", 0.75, 0.25, 0.5], ["Se", "2c", 0.25, 0.25, 0.8272]]}}, "repeats": [{"of": "relaxation and ground state", "report": ["VASP relaxed BiCuOSe again in r²SCAN, from our DFT code's structure but with its own starting spins, with VASP's own PAW files and energies of the elements. Our DFT code's values are in brackets.", "It has space group P4/nmm, with a = 3.918 Å (3.916 Å), c = 9.029 Å (9.035 Å), and no atom shifted by more than 0.003 Å within the cell.", "Formation energy: −0.724 eV per atom (−0.723).", "Volume: 17.33 Å³ per atom (17.32).", "Gap: 0.55 eV (0.56)."], "run_times": {"this_calculation": ["The learned potential PET-OMat, finite-difference Hessian to precondition DFT's relaxation, 2 runs (8 atoms): 11 to 12 s each on 4 vCPUs (AMD EPYC)."]}}], "notes_on_the_results": {"notes": ["With a gap as narrow as this crystal's, r²SCAN can put the wrong valley lowest, as it does in Ge.", "The strongest bonds, judged by their lengths, form layers, but the longer bonds between those, of which the shortest is Bi–Se at 3.25 Å, add up to enough for the network to count as three-dimensional.", "The formation energy is relative to rhombohedral Bi, fcc Cu, O₂ molecules and trigonal Se.", "The relaxed crystal is itself among the listed phases, one from the Materials Project, and the Materials Project or the COD lists a sample in its space group.", "No moments survive from a start with parallel spins.", "The band gap is indirect, from a point near k = (0.19, 0.17, 0.01) to Z. The least direct gap lies at Z. Here k is in the reciprocal axes of the conventional cell."]}, "run_times": {"relaxation_and_ground_state": ["Our DFT code, r²SCAN single point, 3 runs (8 atoms): from 7 s (100 k-points) to 9 s (256 k-points) on 4 vCPUs (AMD EPYC), summing to 24 s.", "Our DFT code, r²SCAN relaxation, 2 runs (8 atoms): 8 s (128 k-points, 6 steps) and 16 s (256 k-points, 5 steps) on 4 vCPUs (AMD EPYC).", "Our DFT code, r²SCAN single point with band energies, 3 runs (8 atoms, 192 k-points): from 7 s (bands at 35 k-points) to 10 s (bands at 15 k-points) on 4 vCPUs (AMD EPYC), summing to 26 s.", "Our DFT code, r²SCAN+SOC single point with band energies (8 atoms, 100 k-points, bands at 11 k-points): 19 s on 4 vCPUs (AMD EPYC).", "Our DFT code, r²SCAN+SOC single point with band energies (8 atoms, 100 k-points, with a search for the band edges over many further k-points): 10 s on 16 vCPUs (Intel Xeon).", "Together these used 8.9 vCPU-minutes."]}}